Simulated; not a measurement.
{"formula": "Na2B8O13", "space_group": "P2_1/c", "property": "relaxed structure and ground state", "method": {"name": "optB86b-vdW", "program": "VASP 6.6.1", "in_general": "The crystal is relaxed with density functional theory in VASP, a plane-wave PAW code, using optB86b-vdW, a nonlocal van der Waals functional, with spin. DFT starts from a learned potential's guess (PET-MAD or PET-OMat) where that lies near the starting structure, and from the starting structure too where the guess goes far. A few collinear magnetic orders are tried wherever a moment survives, and the relaxation keeps the starting symmetry unless such an order lowers it. All this is at 0 K, for perfectly ordered crystals, without zero-point energy, spin–orbit coupling or a Hubbard U. VASP gives the energies, forces and stresses, and our own optimiser moves the atoms and the cell, with the stress corrected for the finite cutoff."}, "structure": {"cell": {"a": 8.348, "b": 17.787, "c": 6.508, "beta": 97.92}, "sites": [["Na", "4e", 0.0163, 0.1351, 0.3985], ["Na", "4e", 0.4363, 0.5994, 0.4575], ["B", "4e", 0.0359, 0.6719, 0.5223], ["B", "4e", 0.1781, 0.082, 0.9212], ["B", "4e", 0.1944, 0.0121, 0.5771], ["B", "4e", 0.2175, 0.2185, 0.9045], ["B", "4e", 0.2608, 0.505, 0.729], ["B", "4e", 0.2715, 0.7455, 0.9618], ["B", "4e", 0.3219, 0.6072, 0.9874], ["B", "4e", 0.4599, 0.1998, 0.4403], ["O", "4e", 0.0273, 0.1023, 0.0076], ["O", "4e", 0.0511, 0.2303, 0.9021], ["O", "4e", 0.1324, 0.0623, 0.7022], ["O", "4e", 0.1826, 0.6883, 0.4544], ["O", "4e", 0.1838, 0.035, 0.3702], ["O", "4e", 0.2105, 0.6751, 0.9557], ["O", "4e", 0.2532, 0.5577, 0.1344], ["O", "4e", 0.273, 0.0226, 0.036], ["O", "4e", 0.2861, 0.1502, 0.9241], ["O", "4e", 0.2975, 0.2142, 0.386], ["O", "4e", 0.3351, 0.5722, 0.7867], ["O", "4e", 0.438, 0.742, 0.4773], ["O", "4e", 0.4829, 0.6302, 0.0889]], "relaxed_in": "optB86b-vdW", "starting_structure": "a measured one from the Crystallography Open Database", "before_relaxation": {"space_group": "P2_1/c", "cell": {"a": 8.429, "b": 17.796, "c": 6.542, "beta": 96.49}, "sites": [["Na", "4e", 0.0367, 0.1374, 0.4181], ["Na", "4e", 0.4234, 0.5994, 0.459], ["B", "4e", 0.0231, 0.6733, 0.5148], ["B", "4e", 0.1859, 0.0818, 0.9384], ["B", "4e", 0.199, 0.0115, 0.5938], ["B", "4e", 0.2327, 0.216, 0.9183], ["B", "4e", 0.2561, 0.5058, 0.7429], ["B", "4e", 0.2626, 0.7448, 0.9731], ["B", "4e", 0.3181, 0.6079, 0.9918], ["B", "4e", 0.4724, 0.2023, 0.4463], ["O", "4e", 0.0363, 0.1046, 0.0232], ["O", "4e", 0.0693, 0.2287, 0.9068], ["O", "4e", 0.1474, 0.0622, 0.7236], ["O", "4e", 0.171, 0.691, 0.4608], ["O", "4e", 0.1824, 0.0334, 0.3888], ["O", "4e", 0.2062, 0.6745, 0.969], ["O", "4e", 0.2563, 0.5578, 0.1435], ["O", "4e", 0.2702, 0.0218, 0.0526], ["O", "4e", 0.2964, 0.148, 0.9417], ["O", "4e", 0.3143, 0.2179, 0.403], ["O", "4e", 0.3257, 0.573, 0.7921], ["O", "4e", 0.4237, 0.7405, 0.4891], ["O", "4e", 0.4761, 0.6324, 0.0766]]}}, "values": {"volume_Å3_per_atom": 10.4, "density_g_per_cm3": 2.36, "formation_energy_eV_per_atom": -2.506, "band_gap_eV": 5.54, "least_direct_gap_eV": 5.54, "magnetic_order": "none"}, "measured": ["The calculation began from the structure of COD 8103738 (Zeitschrift fuer Kristallographie (149,1979-) 217 444 2002)."], "notes_on_the_results": {"notes": ["Relaxed Na₂B₈O₁₃: space group P2_1/c, 92 atoms in the primitive cell, 10.40 Å³ per atom, 2.36 g/cm³", "Neighbours: Na1 has 8 O at 2.29 to 2.81 Å. Na2 has 8 O at 2.46 to 2.78 Å. B1, B3, B4, B5, B6 and B8 have 3 O at 1.34 to 1.40 Å. B2 and B7 have 4 O at 1.46 to 1.52 Å. O1, O2, O3, O11, O12 and O13 have 2 B at 1.35 to 1.49 Å (117 to 132° apart) and 1 Na at 2.41 to 2.62 Å. O4, O7 and O8 have 2 B at 1.37 to 1.47 Å (122 to 131° apart) and 2 Na at 2.53 to 2.81 Å. O5 has 2 B at 1.39 and 1.40 Å (121° apart) and 1 Na at 2.29 Å. O6 and O9 have 2 B (1 at 1.34 to 1.35 and 1 at 1.51 to 1.52 Å) (119 to 121° apart) and 1 Na at 2.34 to 2.51 Å. O10 has 2 B at 1.38 Å (127° apart) and 1 Na at 2.75 Å. The shortest Na–B distance is 2.79 Å and Na–Na 3.71 Å.", "Formation energy: −2.506 eV per atom, from bcc Na (space group Im-3m), α-rhombohedral B (space group R-3m) and O₂ molecules.", "Magnetism: no moments survive from a start with parallel spins.", "Band gap (optB86b-vdW): 5.54 eV, direct, at Γ."]}, "run_times": {"this_calculation": ["The learned potential PET-MAD, first guess at the structure, which DFT may not use (92 atoms): 47 s on 4 vCPUs (AMD EPYC).", "VASP, optB86b-vdW single point, 2 runs (92 atoms): 5.7 min (6 k-points, spin-polarised, light settings) and 16 min (24 k-points) on 32 vCPUs (AMD EPYC).", "The learned potential PET-OMat, finite-difference Hessian to precondition DFT's relaxation (92 atoms): 66 s on 4 vCPUs (AMD EPYC).", "VASP, optB86b-vdW relaxation (92 atoms, 6 k-points, 6 steps): 29 min on 32 vCPUs (AMD EPYC).", "VASP, optB86b-vdW single point with band energies (92 atoms, 12 k-points, bands at 53 k-points): 36 min on 32 vCPUs (AMD EPYC).", "Together these used 46 vCPU-hours."]}}